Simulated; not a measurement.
{"formula": "BaLa2MgRu", "space_group": "P4/mmm", "property": "Mössbauer parameters", "of": {"nucleus": "99Ru"}, "method": {"name": "r²SCAN", "program": "dft", "known_error": "In our tests its isomer shifts missed 11 measured ones by 0.06 mm/s on average, of a range of 1.9."}, "notes": ["The parameters are for atoms at rest. Velocities are for the γ ray of 89.4 keV. The coupling is eQVzz, for the excited level's tabulated quadrupole moment Q of +231 mb (Stone, IAEA, INDC(NDS)-0833, 2021).", "The isomer shift is against Ru metal, from the density at the nucleus by a straight line that is fitted to the measured shifts of 11 sites. Four of those are complex ions, which we calculated in salts of our own choice. We haven't compared this nucleus's calculated couplings with measured ones."], "values": {"sites": {"Ru": {"isomer_shift_mm_per_s": -0.1, "quadrupole_coupling_mm_per_s": -1.29, "Vzz_1e21_V_per_m2": -16.7, "asymmetry": 0, "Vzz_axis": "along c (towards a neighbouring Mg)"}}}, "structure": {"cell": {"a": 5.46, "c": 5.666}, "sites": [["Ba", "1a", 0, 0, 0], ["La", "2e", 0, 0.5, 0.5], ["Mg", "1c", 0.5, 0.5, 0], ["Ru", "1d", 0.5, 0.5, 0.5]], "relaxed_in": "r²SCAN", "starting_structure": "a calculated one from the Alexandria database"}, "ground_state": {"method": "r²SCAN", "program": "dft", "energy_above_hull_meV_per_atom": 65, "magnetic_order": "none"}, "notes_on_the_results": {"notes": ["By Löwdin's projections, Ru's d orbitals hold 7.65 electrons, and dxy + dx²−y² − (dxz + dyz)/2 − dz² is −0.10, with z along the axis of Vzz. These counts move charge from anions to cations, so they compare only between sites with like neighbours, and to about 0.03 electron. A positive imbalance makes Vzz more positive, but uneven p orbitals, which aren't counted, often outweigh it."]}, "run_times": {"this_property": ["r²SCAN single point with electric field gradients, 2 runs (5 atoms): 21 s (1,134 k-points) and 41 s (2,304 k-points) on 4 vCPUs (AMD EPYC).", "r²SCAN single point (5 atoms, 588 k-points): 17 s on 4 vCPUs (AMD EPYC).", "Together these used 5.3 vCPU-minutes."]}}